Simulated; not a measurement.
{"formula": "EuPO4", "space_group": "P2_1/c", "property": "the elastic constants, and the bulk, shear and Young's moduli", "method": {"name": "small strains, starting from the crystal as relaxed in LDA", "program": "our DFT code", "run_in": "LDA", "as_run": ["Our DFT code strained the relaxed crystal, in LDA."], "in_general": "The cell is strained slightly along each independent direction, its atoms are relaxed, and the elastic constants are read from the stresses, in the ground state's own method and magnetic order. The moduli are Hill's means for a dense polycrystal at 0 K. They say how a perfect crystal gives at first, and nothing of when it yields or breaks. Our DFT code, VASP or ABINIT gives the forces and stresses, and our own scripts fit the constants to them. Outside our DFT code they also relax the atoms, and they correct VASP's stress for its cutoff.", "caveats": ["The ground state's runs didn't search the filling of the open d or f shell, so a state of lower energy, perhaps with a gap, may have been missed."]}, "notes": ["Our DFT code strained the relaxed crystal, in LDA."], "values": {"bulk_modulus_in_GPa": 126, "shear_modulus_in_GPa": 62, "Young's_modulus_in_GPa": 161}, "structure": {"cell": {"a": 6.272, "b": 6.807, "c": 7.931, "beta": 126.25}, "sites": [["Eu", "4e", 0.1794, 0.1579, 0.2806], ["P", "4e", 0.3105, 0.6639, 0.1962], ["O", "4e", 0.1152, 0.6625, 0.6158], ["O", "4e", 0.1893, 0.5033, 0.2512], ["O", "4e", 0.3385, 0.6055, 0.0231], ["O", "4e", 0.405, 0.2143, 0.1218]], "relaxed_in": "LDA", "starting_structure": "a measured one from the Crystallography Open Database"}, "notes_on_the_results": {"notes": ["Elastic constants in GPa (atoms relaxed under strains of about 2%, x along a and y in the plane of a and b): C₁₁ = 265, C₁₂ = 66.1, C₁₃ = 73.8, C₂₂ = 238, C₂₃ = 76.0, C₃₃ = 212, C₄₄ = 57.0, C₅₅ = 52.3, C₆₆ = 51.9, C₁₅ = 0.9, C₂₅ = −17.8, C₃₅ = −13.3, C₄₆ = −15.3.", "A polycrystal, by Hill's mean: bulk modulus 126 GPa, shear modulus 62.3 GPa, Young's modulus 161 GPa, Poisson's ratio 0.29."]}, "run_times": {"this_calculation": ["Our DFT code, LDA relaxation in a fixed cell for the elastic constants, 9 runs (24 atoms, 8×8×8 k-mesh, spin-polarised): from 3.0 min (4 steps) to 12 min (7 steps) on 16 vCPUs (AMD EPYC), summing to 78 min."]}}